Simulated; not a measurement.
{"formula": "MgCdSi2As4", "space_group": "I-4", "property": "surface energy and band edges", "of": {"face": "(1 1 0)", "terminations": ["As, with CdSi at 0.15 Å beneath it as cut", "As, with MgSi at 0.18 Å beneath it as cut"]}, "method": {"name": "r²SCAN on a slab, with HSE06 for the band edges that are marked so", "program": "dft", "known_error": "In our tests on ten faces, ionisation energies were on average 0.4 eV off in HSE06 and 0.8 in r²SCAN, and up to 1.1 and 1.7 too low (MgO), and seven faces' affinities 0.3 and 0.4 eV off on average, and up to 0.9 and 1.2; the surface energy is untested."}, "notes": ["The band edges are the crystal's own, and leave out the face's states in the gap, which either side may hold.", "The cut breaks 4.4 Si–As (2.36 Å), 2.2 Cd–As (2.66 Å) and 2.2 Mg–As (2.61 Å) bonds per nm², for the two new faces together.", "The slab's two sides differ, so its energy and stress are their means, and any pair of numbers is in the order of the terminations.", "The slab is bare and stoichiometric. A learned potential (PET-OMat) chose its cut and starting positions, from which r²SCAN relaxed it, with its middle held. A reconstruction may have been missed.", "The remaining notes are on the crystal's structure and ground state.", "The gap in r²SCAN is typically 20 to 30% too narrow, by our tests."], "values": {"mean_surface_energy_J_per_m2": 0.68, "ionisation_energy_eV": [5.4, 5.22], "electron_affinity_eV": [3.82, 3.64], "ionisation_energy_hse06_eV": [5.56, 5.41], "electron_affinity_hse06_eV": [3.68, 3.52], "empty_surface_states_below_conduction_bottom_eV": 0.6, "mean_tensile_surface_stress_averaged_over_directions_N_per_m": 0.8, "outer_atoms_move_out_from_slab_middle_A": [{"As": 0.32}, {"As": 0.34}]}, "structure": {"cell": {"a": 5.913, "c": 10.823}, "sites": [["Mg", "2a", 0, 0, 0], ["Cd", "2c", 0, 0.5, 0.25], ["Si", "2b", 0, 0, 0.5], ["Si", "2d", 0, 0.5, 0.75], ["As", "8g", 0.2114, 0.2535, 0.6229]], "relaxed_in": "r²SCAN", "starting_structure": "a calculated one from the Open Quantum Materials Database", "slab": {"atoms": 40, "thickness_A": 20.9, "surface_cell": {"a": 6.84, "b": 6.84, "gamma": 104.6}}}, "ground_state": {"method": "r²SCAN", "program": "dft", "energy_above_hull_meV_per_atom": 0, "magnetic_order": "none"}, "run_times": {"this_property": ["The learned potential PET-OMat, first guess at the structure, which DFT may not use (8 atoms): 9 s on 4 vCPUs (AMD EPYC).", "The learned potential PET-OMat, screening and relaxations of candidate slabs, 3 runs (at most 128 atoms): from 55 s (1 face) to 3.8 min (14 faces) on 16 vCPUs (Intel Xeon), summing to 5.6 min.", "r²SCAN single point, 28 runs: from 15 s (48 atoms, 4 k-points, cell with vacuum) to 3.0 min (64 atoms, 40 k-points, cell with vacuum) on 16 vCPUs (AMD EPYC), summing to 27 min.", "r²SCAN single point, 7 runs: from 10 s (8 atoms, 54 k-points) to 41 s (24 atoms, 9 k-points, cell with vacuum) on 4 vCPUs (AMD EPYC), summing to 2.6 min.", "r²SCAN relaxation in a fixed cell, 11 runs (cell with vacuum): from 25 s (24 atoms, 9 k-points, 5 steps) to 6.9 min (64 atoms, 24 k-points, 16 steps) on 16 vCPUs (AMD EPYC), summing to 19 min.", "r²SCAN single point with band energies, 4 runs (cell with vacuum): from 43 s (40 atoms, 9 k-points, bands at 20 k-points) to 2.7 min (64 atoms, 15 k-points, bands at 22 k-points) on 16 vCPUs (AMD EPYC), summing to 7.3 min.", "r²SCAN single point with band energies (8 atoms, 4×4×4 k-mesh, bands at 1 k-point): 7 s on 4 vCPUs (AMD EPYC).", "HSE06 single point with band energies (8 atoms, 4×4×4 k-mesh, bands at 4 k-points): 26 s on 16 vCPUs (AMD EPYC).", "HSE06 single point, 5 runs (cell with vacuum): from 2.9 min (24 atoms, 4 k-points) to 53 min (48 atoms, 6 k-points) on 16 vCPUs (AMD EPYC), summing to 2.9 h.", "Together these used 63 vCPU-hours.", "These runs were for 7 cuts of its faces together."]}}